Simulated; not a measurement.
{"formula": "Sb2Te3", "space_group": "R-3m", "property": "barrier to an ion's migration", "of": {"ion": "Sb", "charge": 3, "mechanism": "vacancy", "path": "the easiest"}, "method": {"name": "r²SCAN+rVV10 in a supercell, on paths from nudged elastic bands in the learned potential PET-MAD", "program": "The DFT code, with UPET 0.3.1 and ASE 3.30 for the paths"}, "notes": ["The barrier is the least energy, above the lowest form of one isolated vacancy, at which the hops that were found join into an endless path. The energy to make the vacancy, its binding to other defects, and zero-point motion are left out.", "The potential's own values and the size corrections come from structures that the learned potential PET-MAD relaxed and DFT didn't. The potential was trained on r²SCAN, and has no notion of charge.", "Each energy has its own size correction, for the strain between the defect and its periodic copies, which the potential finds in a cell of 320 atoms. By a sum over point charges, the charge's interaction with its copies makes the barrier too high by about 0.7 eV divided by the static permittivity, which wasn't calculated.", "Fixed settings of the search for hops, unless a run says otherwise: BFGS relaxes the defect's forms to 0.015 eV/Å or for 150 steps, whichever comes first. A band starts with 5 to 9 images between its ends, and has springs of 1 eV/Å² and the improved tangent. FIRE moves it to 0.3 eV/Å or for 25 steps, and then, with its top image climbing and looser limits for the others, to 0.04 eV/Å or for 80 steps. A band that passes a resting place is split there. A top image that hasn't settled is then moved on its own, by BFGS. A hop is given up if its ends relax to other places, if over 0.12 eV/Å is left on its top image, or if an atom jumps over 2.2 Å between images. In a larger cell BFGS relaxes each form and saddle to 0.01 eV/Å or for 110 steps, with a saddle kept from moving along its band. Any band still running 120 minutes into the search is stopped, and so is any relaxation at 180 minutes.", "Fixed settings of DFT's correction of a hop: it takes up to 10 quasi-Newton steps, which start from the potential's force constants and move no atom over 0.2 Å. They end once the next is predicted to change the energy by under 0.02 eV, or 0.06 after the last that is allowed, and that change is added. A saddle whose first forces reach 0.15 eV/Å (rms) is also tested by a step off it, if any step is left.", "The values leave out spin–orbit coupling.", "The remaining notes are on the crystal's structure and ground state.", "The ground state's two gaps alone don't show whether spin–orbit coupling has inverted the bands.", "Without spin–orbit coupling, a narrow gap in r²SCAN+rVV10 of a compound of Sb, Te, Hg or Tl can be too wide as well as too narrow.", "With spin–orbit coupling a gap in r²SCAN+rVV10 is usually too narrow, unless the bands are inverted, so it needn't be nearer the real one than the gap without."], "caution": "Some of these results are doubtful; see the notes after them.", "values": {"barrier_eV": 1.25, "path_crosses_the_crystal": "in the ab plane", "hops_calculated_in_DFT": [{"between": "two Sb sites", "length_Å": 4.28, "direction": "along a", "saddle_above_the_lowest_form_eV": 1.25}], "neighbours_of_the_moving_ion": {"at_the_limiting_saddle": "4 Te at 2.74 to 3.10 Å and 2 Sb at 3.58 to 4.12 Å", "nearest_other_atom_there": "Te at 4.25 Å", "nearest_Te_there_had_they_not_moved": "1.95 to 3.22 Å", "nearest_Te_when_it_is_on_its_lattice_site": "6 at 3.00 to 3.17 Å"}, "size_correction_in_the_barrier_eV": 0.03, "by_the_learned_potential_alone": {"barrier_eV": 1.37, "energies_along_the_limiting_hop_without_size_correction_eV": [0.0, 0.26, 1.06, 1.34, 1.34, 1.34, 1.07, 0.26, 0.0], "limiting_hop_bows_by_Å": 0.6}}, "structure": {"cell": {"a": 4.284, "c": 31}, "sites": [["Sb", "6c", 0, 0, 0.3971], ["Te", "3a", 0, 0, 0], ["Te", "6c", 0, 0, 0.2148]], "relaxed_in": "r²SCAN+rVV10", "starting_structure": "a measured one from the Crystallography Open Database"}, "ground_state": {"method": "r²SCAN+rVV10", "program": "dft", "energy_above_hull_meV_per_atom": 0, "magnetic_order": "none"}, "notes_on_the_results": {"notes": ["The supercell has 80 atoms and repeats every 14.3 Å, with the crystal's lattice held. The vacancy is made by removing Sb³⁺, against a uniform background charge, so no polaron goes with it. The crystal's gap is too narrow to tell whether the vacancy keeps that charge, or passes some of it to the bands.", "On the potential's vacancy and saddle, r²SCAN+rVV10 found forces of 0.13 eV/Å (rms). Relaxing them in r²SCAN+rVV10 moved atoms by up to 0.12 Å. That took 1 step for the vacancy and 1 step for the saddle.", "No barrier is given for all three directions, since Sb's sites don't join up in all three directions by hops of up to 6.3 Å, the longest that the search follows.", "To the potential this lattice is squeezed, with a mean pressure of 0.9 GPa, which can shift its own values.", "In the supercell the potential has 1.34 eV for the saddle that limits its own easiest path, and on the same structures, with no atom moved, a second potential, PET-OMat, has 1.28 eV.", "The search follows a limited number of forms and hops, and can miss a lower path. Of 2 candidate hops, 1 was followed to a saddle.", "The remaining notes are on the crystal's structure and ground state.", "Learned potentials relaxed some other structures of this formula and put them higher, and DFT didn't calculate them, so one may still be lower."]}, "run_times": {"this_property": ["The learned potential PET-MAD, relaxations and nudged elastic bands for a vacancy's hops (79 atoms, at least 1 path, minima and saddles relaxed again with 319 atoms): 2.1 min on 16 vCPUs (AMD EPYC).", "The learned potential PET-MAD, finite-difference Hessian to precondition DFT's steps, 2 runs (79 atoms): 1.7 to 1.8 min each on 4 vCPUs (AMD EPYC).", "r²SCAN+rVV10 single point, 4 runs (79 atoms, 4 k-points, charged cell): 42 to 98 s each on 16 vCPUs (AMD EPYC), summing to 4.3 min.", "Together these used 1.9 vCPU-hours."]}}